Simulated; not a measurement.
{"formula": "NdScO3", "space_group": "Pnma", "property": "the elastic constants, and the bulk, shear and Young's moduli", "method": {"name": "small strains, starting from the crystal as relaxed in AM05", "program": "VASP 6.6.1", "run_in": "AM05", "as_run": ["VASP strained the relaxed crystal, in AM05."], "in_general": "The cell is strained slightly along each independent direction, its atoms are relaxed, and the elastic constants are read from the stresses, in the ground state's own method and magnetic order. The moduli are Hill's means for a dense polycrystal at 0 K. They say how a perfect crystal gives at first, and nothing of when it yields or breaks. Our DFT code, VASP or ABINIT gives the forces and stresses, and our own scripts fit the constants to them. Outside our DFT code they also relax the atoms, and they correct VASP's stress for its cutoff.", "caveats": ["Our PAW files hold the 4f electrons of Nd in the core, as those of a trivalent ion, so its 4f moments and levels are left out unless a method treats that shell by name."]}, "notes": ["VASP strained the relaxed crystal, in AM05."], "values": {"bulk_modulus_in_GPa": 168, "shear_modulus_in_GPa": 84, "Young's_modulus_in_GPa": 217}, "structure": {"cell": {"a": 5.771, "b": 7.986, "c": 5.548}, "sites": [["Nd", "4c", 0.0568, 0.25, 0.4834], ["Sc", "4a", 0, 0, 0], ["O", "4c", 0.4588, 0.25, 0.6103], ["O", "8d", 0.2004, 0.5586, 0.6996]], "relaxed_in": "AM05", "starting_structure": "a measured one from the Crystallography Open Database"}, "notes_on_the_results": {"notes": ["Elastic constants in GPa (atoms relaxed under strains of about 1%, x along a and y in the plane of a and b): C₁₁ = 282, C₁₂ = 113, C₁₃ = 128, C₂₂ = 250, C₂₃ = 111, C₃₃ = 284, C₄₄ = 85.1, C₅₅ = 82.6, C₆₆ = 102.", "A polycrystal, by Hill's mean: bulk modulus 168 GPa, shear modulus 84.4 GPa, Young's modulus 217 GPa, Poisson's ratio 0.28."]}, "run_times": {"this_calculation": ["The learned potential PET-OMat, finite-difference Hessian to precondition DFT's relaxation, 7 runs (20 atoms): 11 to 14 s each on 4 vCPUs (AMD EPYC), summing to 91 s.", "VASP, AM05 relaxation in a fixed cell for the elastic constants, 7 runs (20 atoms, 72 k-points): from 2.2 min (2 steps) to 4.4 min (3 steps) on 32 vCPUs, summing to 26 min.", "Together these used 14 vCPU-hours."]}}